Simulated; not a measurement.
{"material": "amorphous Zn₅₇Ga₂₂Sn₁₂In₉ oxide", "family": "amorphous oxide semiconductors", "design": {"base": "Zn", "second": "Sn", "second_percent": 12, "third": "Ga", "third_percent": 22, "fourth": "In", "fourth_percent": 9}, "nominal_atomic_percent": {"Ga": 9.67, "In": 3.96, "O": 56.04, "Sn": 5.27, "Zn": 25.05}, "method": "One cell of this glass, which learned potentials quenched from the melt and DFT then relaxed. One cell's values scatter about the glass's. Springs kept the hot anions from pairing. So fast a quench leaves more disorder than a real glass has, and the composition may really crystallise or unmix. VASP then calculated the cells in r²SCAN+rVV10 at one k-point, without spin. A cell counts as relaxed if no force is over 0.15 eV/Å. A learned potential proposes how the ions follow a strain or a field, and directions in which it slides are pinned. That can leave one cell's modulus a fifth too high. The moduli are Voigt's averages, an upper bound. Neighbours are counted within 1.32 times the cation's usual distance to its three nearest anions, and their means are over the cations. The mean bond length averages each kind of bond's median. The formation energy is from the elements' crystals and molecules, whose runs had their own cutoff and k-meshes, with no correction. The electrons' responses are plain r²SCAN's. ε∞ is from our DFT code, by perturbation theory on a 3×3×3 mesh, with the cells as VASP had relaxed them. The ions' part of κ is VASP's, with Born charges from a finite field at one k-point. The spectrum is VASP's, of independent electrons on a 3×3×3 mesh, with the empty bands raised by HSE06's shift. Tauc's line is fitted where α is 30,000 to 200,000 per cm, and no gap is given where it ends well below the cells' lowest transitions. The index is at 633 nm, from our DFT code's ε∞, with that spectrum's dispersion.", "check_against_measurements": {"summary": "Against measurements on dense films and bulk glasses of oxides and oxynitrides, this method's mean error, and its root-mean-square error in a change, were: density 1% low and 5% (45 cases); Young's modulus 18% low and 21% (29 cases); index 1% high and 3% (34 cases); dielectric constant κ 3% low and 37% (76 cases); Tauc gap 13% low and 23% (31 cases, and 1 with no value). Over amorphous materials of all sorts, they were 1% high and 2% for 50 bond lengths, and 1% high and 13% for 53 coordination numbers. No formation energy or thermal conductivity was compared. Those cases had ε∞ from VASP's finite field at one k-point, so the index and κ with our DFT code's ε∞ haven't been compared with measurements.", "properties": {"density": {"bar": "met", "least_change_taken_as_resolved": "12%"}, "Young's modulus": {"bar": "missed, with an error in a change of 21% (23% among films), against a bar of 11% and 64% for predicting no change", "least_change_taken_as_resolved": "26%"}, "refractive index": {"bar": "missed, with an error in a change of 4.1% among films, against a bar of 3.5% and 19% for predicting no change", "least_change_taken_as_resolved": "7%"}, "dielectric constant κ": {"bar": "missed, with an error in a change of 37% (45% among films), against a bar of 15% and 90% for predicting no change", "least_change_taken_as_resolved": "57%"}, "mean bond length": {"bar": "missed, with an error in a change of 2.7% among films, against a bar of 2% and 22% for predicting no change", "least_change_taken_as_resolved": "4%"}, "mean coordination number": {"bar": "missed, with an error in a change of 13% (15% among films), against a bar of 10% and 69% for predicting no change", "least_change_taken_as_resolved": "17%"}}}, "atoms_in_the_cell": {"Ga": 10, "In": 4, "O": 59, "Sn": 6, "Zn": 26}, "density_g_per_cm3": 5.698, "youngs_modulus_gpa": 92.506, "mean_coordination": 4.565, "mean_bond_length_angstrom": 1.99, "formation_energy_ev_per_atom": -1.714, "static_dielectric_constant": 12.32, "refractive_index": 2.06, "bulk_modulus_gpa": 77.485, "shear_modulus_gpa": 35.551, "electronic_dielectric_constant": 4.034, "hse06_gap_between_levels_at_gamma_ev": 2.441, "failures": [], "structure_from_the_learned_potential": {"cubic_cell_side_angstrom": 10.988, "positions_angstrom": {"Ga": [[7.86, 6.7, 9.124], [4.184, 8.247, 7.761], [6.589, 10.783, 7.446], [5.487, 6.538, 3.603], [9.819, 2.465, 0.389], [4.876, 2.615, 7.839], [4.771, 4.678, 10.56], [10.521, 7.929, 4.874], [6.351, 3.654, 2.206], [2.174, 6.323, 3.901]], "In": [[0.939, 0.932, 9.509], [2.816, 5.394, 7.437], [3.739, 10.064, 0.517], [3.964, 9.183, 4.505]], "O": [[1.829, 5.156, 2.562], [5.381, 2.039, 1.815], [3.762, 7.229, 3.751], [0.726, 4.993, 7.831], [3.25, 3.279, 7.367], [7.571, 1.235, 6.755], [10.303, 8.161, 1.088], [10.82, 2.447, 1.978], [10.582, 6.577, 6.079], [0.463, 2.948, 10.099], [7.474, 3.677, 3.665], [6.564, 5.354, 9.227], [3.997, 10.319, 2.605], [4.506, 6.567, 7.039], [8.207, 10.035, 1.922], [10.349, 0.698, 7.894], [7.485, 7.771, 10.542], [5.726, 10.753, 0.288], [7.526, 10.462, 9.0], [3.361, 5.226, 9.448], [8.824, 2.782, 9.723], [4.468, 8.685, 9.65], [7.753, 6.923, 7.331], [8.16, 2.087, 1.455], [5.76, 9.092, 7.033], [2.363, 7.48, 8.464], [6.451, 4.482, 0.607], [2.378, 8.551, 0.627], [8.072, 9.809, 6.138], [9.771, 4.759, 1.064], [9.571, 5.975, 9.39], [9.618, 3.599, 6.924], [2.703, 2.129, 2.933], [2.556, 0.813, 0.154], [5.013, 4.73, 3.102], [10.686, 8.679, 8.312], [5.003, 0.789, 7.715], [8.732, 7.669, 4.344], [6.117, 3.724, 6.913], [10.878, 9.619, 5.484], [5.281, 2.917, 9.672], [6.396, 0.528, 3.687], [7.02, 6.672, 2.472], [9.988, 4.589, 4.07], [2.136, 10.827, 8.337], [3.466, 0.152, 5.044], [4.533, 6.391, 0.455], [2.069, 5.241, 5.399], [3.067, 9.02, 6.469], [6.574, 6.002, 5.1], [1.242, 6.064, 10.788], [9.548, 1.211, 4.555], [0.848, 2.776, 5.524], [10.166, 0.594, 10.746], [4.515, 2.647, 4.87], [3.435, 3.684, 0.529], [0.912, 7.657, 3.664], [0.462, 10.499, 2.291], [6.018, 8.503, 4.189]], "Sn": [[7.152, 8.051, 5.816], [10.335, 6.425, 0.215], [0.087, 4.635, 5.824], [6.898, 0.547, 1.729], [2.998, 7.122, 10.351], [4.35, 1.143, 3.551]], "Zn": [[7.177, 3.624, 9.981], [6.119, 5.635, 7.295], [1.414, 1.208, 1.866], [9.907, 10.104, 0.966], [3.386, 0.068, 6.938], [7.683, 8.466, 2.823], [3.299, 3.94, 2.456], [8.289, 5.634, 3.903], [0.149, 4.351, 2.441], [2.726, 2.891, 5.488], [6.456, 6.555, 0.644], [8.844, 0.818, 9.155], [9.193, 2.675, 3.311], [1.057, 8.617, 2.005], [4.19, 1.946, 0.086], [10.91, 6.833, 8.01], [7.865, 3.06, 6.91], [9.748, 9.88, 7.169], [1.44, 9.14, 7.674], [5.883, 3.962, 4.92], [7.802, 0.443, 4.99], [10.77, 10.814, 4.018], [6.394, 9.32, 10.056], [10.279, 3.957, 8.794], [10.432, 1.725, 6.301], [1.874, 4.21, 10.46]]}}, "structure_relaxed_by_dft": {"cubic_cell_side_angstrom": 10.956, "positions_angstrom": {"Ga": [[7.84, 6.68, 9.094], [4.142, 8.218, 7.718], [6.575, 10.736, 7.411], [5.481, 6.52, 3.57], [9.782, 2.49, 0.403], [4.858, 2.591, 7.802], [4.774, 4.682, 10.522], [10.499, 7.922, 4.891], [6.395, 3.61, 2.185], [2.173, 6.3, 3.884]], "In": [[0.93, 0.926, 9.486], [2.805, 5.358, 7.412], [3.722, 10.032, 0.481], [3.937, 9.157, 4.458]], "O": [[1.842, 5.158, 2.516], [5.352, 2.029, 1.81], [3.753, 7.207, 3.709], [0.737, 4.962, 7.817], [3.22, 3.248, 7.348], [7.562, 1.237, 6.743], [10.24, 8.118, 1.136], [10.781, 2.434, 2.0], [10.567, 6.563, 6.091], [0.46, 2.937, 10.086], [7.478, 3.664, 3.687], [6.508, 5.358, 9.203], [3.986, 10.289, 2.565], [4.473, 6.537, 6.991], [8.19, 10.028, 1.923], [10.315, 0.699, 7.899], [7.488, 7.754, 10.524], [5.716, 10.711, 0.274], [7.526, 10.402, 8.96], [3.352, 5.225, 9.42], [8.791, 2.777, 9.69], [4.446, 8.657, 9.614], [7.748, 6.897, 7.3], [8.094, 2.117, 1.461], [5.738, 9.041, 7.012], [2.327, 7.464, 8.429], [6.451, 4.476, 0.597], [2.334, 8.544, 0.597], [8.037, 9.782, 6.119], [9.737, 4.715, 1.062], [9.543, 5.933, 9.368], [9.586, 3.603, 6.903], [2.684, 2.147, 2.939], [2.542, 0.815, 0.146], [5.031, 4.704, 3.085], [10.632, 8.658, 8.332], [4.985, 0.763, 7.669], [8.718, 7.661, 4.339], [6.09, 3.718, 6.891], [10.873, 9.607, 5.528], [5.275, 2.9, 9.633], [6.359, 0.513, 3.68], [7.039, 6.647, 2.463], [9.984, 4.597, 4.053], [2.134, 10.79, 8.321], [3.384, 0.152, 4.994], [4.519, 6.397, 0.468], [2.073, 5.2, 5.37], [3.037, 8.989, 6.414], [6.553, 5.994, 5.089], [1.218, 6.051, 10.756], [9.527, 1.19, 4.55], [0.831, 2.755, 5.503], [10.131, 0.602, 10.735], [4.516, 2.616, 4.876], [3.436, 3.681, 0.52], [0.925, 7.651, 3.679], [0.474, 10.466, 2.297], [5.998, 8.485, 4.154]], "Sn": [[7.123, 8.022, 5.789], [10.281, 6.4, 0.227], [0.085, 4.619, 5.816], [6.864, 0.543, 1.723], [2.977, 7.105, 10.317], [4.324, 1.14, 3.534]], "Zn": [[7.152, 3.619, 9.929], [6.097, 5.627, 7.259], [1.414, 1.208, 1.861], [9.891, 10.069, 0.968], [3.353, 0.071, 6.892], [7.691, 8.451, 2.809], [3.321, 3.94, 2.44], [8.282, 5.622, 3.888], [0.176, 4.327, 2.436], [2.709, 2.877, 5.445], [6.446, 6.54, 0.647], [8.802, 0.822, 9.154], [9.198, 2.676, 3.339], [1.062, 8.586, 2.009], [4.176, 1.944, 0.068], [10.918, 6.815, 8.02], [7.837, 3.065, 6.882], [9.684, 9.857, 7.191], [1.403, 9.129, 7.617], [5.857, 3.954, 4.898], [7.777, 0.448, 4.965], [10.782, 10.788, 4.037], [6.375, 9.277, 10.012], [10.252, 3.935, 8.771], [10.392, 1.708, 6.3], [1.868, 4.197, 10.442]]}}, "run_times": ["r²SCAN response to a field in our DFT code, 4 runs (100 to 105 atoms): 27 to 35 s each on one H100."]}